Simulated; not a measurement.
{"formula": "La2(C4O4)(SO4)2·4H2O", "space_group": "P2_1/c", "property": "orbital make-up of the electronic states", "method": {"name": "r²SCAN+rVV10, with Löwdin's projections of the states", "program": "our DFT code", "known_error": "In our tests on 61 crystals, our DFT code and VASP agreed within 0.05 eV on a centre and 1 point on a share nine times in ten, but another choice of orbitals often changes a share by 10 to 60% of itself, and typically moves a centre by 0.1 eV, or by 0.3 for an early metal's d and 0.7 for a metal's p."}, "notes": ["Our DFT code projects the states on free atoms' orbitals, made orthogonal by Löwdin's method, and our own script averages over energy, so counts and shares are approximate.", "A shell's centre is the mean energy of the middle 80% of its filled states, over all its element's atoms, and its marks are the means around their 10% and 90% points. Its count includes its share of the bonds, so a formally empty shell has one too.", "What a shell has below the lowest energy that is counted, as in the 2s bands of N, O and F, is left out, so its count can be short.", "Energies are from the valence-band top, and states are counted down to −12 eV. A shell may have gaps between its marks, so its centre is a mean and needn't be a level. Weight in a distant band can pull a mark far out, and the centre too.", "The shares of the highest filled and the lowest empty state are means over any states that are degenerate with them. Those within 0.3 eV can differ, since a flatter band nearby can outweigh that state.", "The rest of the states lies in shells that aren't named, such as most elements' outer s, or in no orbital, as between the atoms. Most metals' empty p shells aren't projected on, so their neighbours' counts and shares take in part of that weight.", "The d shell of La is wide enough to take in part of the neighbours' states, so its weight in the filled states can be too high.", "The f shell of La is empty in the free atom, so its count is mixed in from other states, and its weight in the filled states depends much on the projection.", "r²SCAN puts the empty f levels of La too low, so their share of the lowest empty states can be too high.", "The remaining notes are on the crystal's structure and ground state.", "The gap in r²SCAN+rVV10 is typically 20 to 30% too narrow, by our tests."], "values": {"filled_shells": {"La 5d": {"electrons_per_atom": 1.1, "centre_eV": -5.15, "lower_mark_eV": -8.6, "upper_mark_eV": -2.0}, "La 4f": {"electrons_per_atom": 0.2, "centre_eV": -3.69, "lower_mark_eV": -7.6, "upper_mark_eV": -1.3}, "H 1s": {"electrons_per_atom": 0.4, "centre_eV": -7.85, "lower_mark_eV": -8.6, "upper_mark_eV": -4.9}, "C 2p": {"electrons_per_atom": 2.2, "centre_eV": -6.11, "lower_mark_eV": -9.9, "upper_mark_eV": -1.2}, "S 3p": {"electrons_per_atom": 1.2, "centre_eV": -7.19, "lower_mark_eV": -7.6, "upper_mark_eV": -5.3}, "O 2p": {"electrons_per_atom": 4.8, "centre_eV": -4.18, "lower_mark_eV": -8.0, "upper_mark_eV": -1.6}}, "shares_within_0.3_eV_of_the_valence_band_top_percent": {"O 2p": 70, "C 2p": 24, "La 5d": 2, "H 1s": 1, "La 4f": 1, "the rest": 3}, "shares_within_0.3_eV_of_the_conduction_band_bottom_percent": {"C 2p": 65, "O 2p": 23, "La 4f": 5, "La 5d": 3, "H 1s": 1, "the rest": 3}, "shares_of_the_highest_filled_state_percent": {"O 2p": 72, "C 2p": 24, "La 4f": 1, "La 5d": 1, "the rest": 3}, "shares_of_the_lowest_empty_state_percent": {"C 2p": 64, "O 2p": 21, "La 4f": 5, "La 5d": 4, "H 1s": 1, "the rest": 4}}, "structure": {"cell": {"a": 6.496, "b": 10.899, "c": 10.789, "beta": 117.92}, "sites": [["La", "4e", 0.0602, 0.1583, 0.3921], ["H", "4e", 0.0555, 0.5214, 0.6607], ["H", "4e", 0.1363, 0.1037, 0.1285], ["H", "4e", 0.3036, 0.1006, 0.7011], ["H", "4e", 0.4586, 0.2091, 0.7031], ["C", "4e", 0.3623, 0.0566, 0.9834], ["C", "4e", 0.4184, 0.5238, 0.3948], ["S", "4e", 0.2729, 0.6762, 0.9625], ["O", "4e", 0.1252, 0.0572, 0.2021], ["O", "4e", 0.1433, 0.5634, 0.9668], ["O", "4e", 0.1953, 0.7107, 0.8152], ["O", "4e", 0.1911, 0.1231, 0.9618], ["O", "4e", 0.2137, 0.7283, 0.5382], ["O", "4e", 0.2971, 0.1844, 0.6667], ["O", "4e", 0.3204, 0.5492, 0.267], ["O", "4e", 0.4766, 0.1523, 0.467]], "relaxed_in": "r²SCAN+rVV10", "starting_structure": "a measured one from the Crystallography Open Database"}, "ground_state": {"method": "r²SCAN+rVV10", "program": "our DFT code", "energy_above_hull_meV_per_atom": 90, "magnetic_order": "none"}, "run_times": {"this_property": ["Our DFT code, r²SCAN+rVV10 single point with density of states (64 atoms, 36 k-points, 270-point k-mesh for the density of states): 1.9 min on 16 vCPUs (AMD EPYC)."]}}